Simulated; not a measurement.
{"formula": "Ba4Sn2O", "space_group": "P2_1/m", "property": "surface energy and work function", "of": {"face": "(1 1 0)", "termination": "Ba, with Ba at 0.37 Å and Sn at 0.47 Å beneath it as cut"}, "method": {"name": "r²SCAN on a slab", "program": "dft", "known_error": "In our r²SCAN tests, work functions were 0.2 eV too low on average and up to 0.7 (37 faces of 16 crystals), and five elements' mean surface energies within 21% of measurement; compounds' are untested."}, "notes": ["The surface stress is rough: in our test on one face of a metal, it went from 0.8 to 1.9 N/m with the mesh and the thickness.", "The cut breaks 6.0 Ba–Sn (3.61 to 3.90 Å) bonds per nm², for the two new faces together.", "The slab is bare and stoichiometric. A learned potential (PET-OMat) chose its cut and starting positions, from which r²SCAN relaxed it. A reconstruction may have been missed, and no other thickness was tried.", "The values leave out spin–orbit coupling."], "caution": "Some of these results are doubtful; see the notes after them.", "structure": {"cell": {"a": 8.376, "b": 7.612, "c": 8.923, "beta": 104.19}, "sites": [["Ba", "2e", 0.076, 0.25, 0.377], ["Ba", "2e", 0.5858, 0.25, 0.4387], ["Ba", "4f", 0.2723, 0.0026, 0.0656], ["Sn", "2e", 0.3591, 0.25, 0.7425], ["Sn", "2e", 0.9981, 0.25, 0.7585], ["O", "2e", 0.3152, 0.25, 0.2511]], "relaxed_in": "r²SCAN", "starting_structure": "a calculated one from the Alexandria database", "slab": {"atoms": 28, "thickness_A": 11.1, "surface_cell": {"a": 8.92, "b": 11.32, "gamma": 79.6}}}, "values": {"surface_energy_J_per_m2": 0.38, "work_function_eV": 2.03, "tensile_surface_stress_averaged_over_directions_N_per_m": 0.2, "outer_atoms_move_out_from_slab_middle_A": {"Ba": -0.26}}, "ground_state": {"method": "r²SCAN", "program": "dft", "energy_above_hull_meV_per_atom": 90, "magnetic_order": "none"}, "notes_on_the_results": {"notes": ["The atoms of so soft a crystal can stay where the learned potential left them, with forces under the limit, so the outer atoms' moves are unsure.", "The remaining notes are on the crystal's structure and ground state.", "The ground state's bands, in r²SCAN, touch or overlap only slightly, and that functional can close a real gap."]}, "run_times": {"this_property": ["The learned potential PET-OMat, first guess at the structure, which DFT may not use (14 atoms): 10 s on 4 vCPUs (AMD EPYC).", "The learned potential PET-OMat, screening and relaxations of candidate slabs, 3 runs (at most 112 atoms): from 63 s (1 face) to 6.9 min (13 faces) on 16 vCPUs (AMD EPYC), summing to 10 min.", "r²SCAN relaxation in a fixed cell (28 atoms, 20 k-points, cell with vacuum, 6 steps): 68 s on 16 vCPUs (AMD EPYC).", "r²SCAN relaxation in a fixed cell (28 atoms, 25 k-points, cell with vacuum, 7 steps): 5 s on one H100 GPU.", "r²SCAN single point, 3 runs: from 1.9 min (14 atoms, 420 k-points) to 2.7 min (28 atoms, 35 k-points, cell with vacuum) on 4 vCPUs, summing to 6.8 min.", "r²SCAN single point (28 atoms, 49 k-points, cell with vacuum): 66 s on 16 vCPUs (AMD EPYC).", "r²SCAN relaxation in a fixed cell, 2 runs (28 atoms, 25 k-points, cell with vacuum): 34 s (5 steps) and 47 s (6 steps) on 16 vCPUs (AMD EPYC).", "r²SCAN single point, 3 runs: from 36 s (28 atoms, 56 k-points, cell with vacuum) to 39 s (14 atoms, 448 k-points) on 16 vCPUs (AMD EPYC), summing to 1.9 min.", "Together these used 4.6 vCPU-hours and 5 s of an H100.", "These runs were for 4 cuts of its faces together."]}}